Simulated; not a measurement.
{"material": "amorphous Nd₀.₆Al₀.₄O₁.₅ on InAlAs₂", "family": "amorphous insulators on silicon, germanium and other cubic channels", "design": {"channel": "InAlAs2", "host": "Nd", "guest": "Al", "share": 0.4, "nitrogen": 0}, "what": "one cell of amorphous Nd₀.₆Al₀.₄O₁.₅", "formula": "Al16Nd24O60", "method": "Quenched from the melt with the learned potential PET-MAD, which also gave the vibrations, and relaxed with its cell in r²SCAN (our DFT code). The gap with vibrations is from one snapshot, so its difference from the gap at rest is noisy. A gap is at Γ. It passes over one filled level for every 20 anions, and up to as many empty ones that are spread over fewer than ten atoms. The optical permittivity is from r²SCAN in VASP.", "check_against_measurements": {"summary": "This method failed its check, against internal photoemission from one group on 12 channels and photoemission from seven groups on silicon. Between channels, a change in the insulator's conduction edge over the channel's valence edge was 0.68 eV off (root mean square), where 0.5 was allowed and predicting no change gives 0.70. A change of insulator was 0.69 eV off for electrons, against 0.64, and 0.87 for holes, against 0.92. Without silica, both were about twice as far off as predicting no change. Against internal photoemission, the conduction edges of insulators other than silica lay 0.5 eV too low on silicon, on average, and 0.5 eV too high on germanium. Barriers for holes were 0.7 eV too high on average, and Al₂O₃'s and HfO₂'s on silicon 0.9 to 2.3 eV too high. Nine of the alloy channels weren't compared, SiGe among them. The channel's gap, which the barrier for electrons subtracts, is unchecked, as are the density, the permittivity and the bonds.", "properties": {}}, "known_limit": "Where our DFT code holds a lanthanide's 4f shell in the core, it uses pslibrary's PAW files with an added f projector. That projector was set by agreement with VASP, so a repeat in VASP isn't wholly independent.", "caveats": ["The learned potential treated Nd as La. DFT has Nd with its 4f shell in the core, so the edges leave out any 4f levels.", "By our own rule, a cell is partly crystallised if its cations' strongest Bragg peak is over half a perfect crystal's. Glassy ones have 0.15 to 0.4 of it, and some lie between.", "The hybrid's gaps of these glasses can miss those of real films by about 2 eV either way. Silica's is 9.9 eV against a measured 8.9 (Afanas'ev and Stesmans, 2000)."], "quench_ps": 13.8, "partly_crystallised": false, "density_g_cm3": 5.364, "optical_permittivity_zz": 3.471, "gap_ev": {"r2scan": 3.97, "hse06": 4.965, "dielectric_dependent_pbe0": 6.051, "dielectric_dependent_pbe0_with_vibrations": 5.788}, "cations": {"Al": {"anions_around": 4.125, "median_bond_angstrom": 1.769}, "Nd": {"anions_around": 6.708, "median_bond_angstrom": 2.435}}, "largest_force_left_ev_angstrom": 0.05, "structure_from_learned_potential": {"lattice_angstrom": [[11.753, 0.0, 0.0], [0.0, 11.753, 0.0], [0.0, 0.0, 11.753]], "sites_fractional": [["Al", 0.8797, 0.1893, 0.6482], ["Al", 0.237, 0.0353, 0.2304], ["Al", 0.1606, 0.3094, 0.0102], ["Nd", 0.9384, 0.7469, 0.4818], ["Nd", 0.0723, 0.4369, 0.7457], ["O", 0.0137, 0.2782, 0.0327], ["O", 0.1648, 0.0774, 0.1038], ["Al", 0.3715, 0.508, 0.4238], ["O", 0.2192, 0.8864, 0.2306], ["O", 0.911, 0.0437, 0.6386], ["O", 0.6537, 0.9277, 0.1403], ["O", 0.8724, 0.805, 0.2928], ["O", 0.002, 0.2382, 0.7161], ["Al", 0.8899, 0.9497, 0.329], ["O", 0.4241, 0.3876, 0.4976], ["O", 0.1843, 0.4361, 0.9324], ["O", 0.748, 0.1957, 0.7237], ["O", 0.0134, 0.4598, 0.5587], ["Nd", 0.5591, 0.0019, 0.3041], ["O", 0.2235, 0.9528, 0.621], ["Nd", 0.5765, 0.6085, 0.9292], ["O", 0.8482, 0.2333, 0.5101], ["Al", 0.6922, 0.0633, 0.7845], ["O", 0.926, 0.0138, 0.1998], ["Nd", 0.2059, 0.6328, 0.9661], ["O", 0.0266, 0.8857, 0.7854], ["Nd", 0.7161, 0.3201, 0.8876], ["Nd", 0.4913, 0.0539, 0.0192], ["O", 0.3713, 0.9723, 0.8411], ["O", 0.6441, 0.7582, 0.3915], ["O", 0.2766, 0.18, 0.5514], ["O", 0.0572, 0.6335, 0.8171], ["O", 0.4941, 0.8915, 0.5064], ["Nd", 0.025, 0.1937, 0.2113], ["O", 0.7919, 0.5458, 0.2463], ["Nd", 0.0406, 0.8094, 0.1552], ["Nd", 0.1819, 0.7847, 0.7113], ["Nd", 0.8843, 0.4246, 0.4038], ["O", 0.1107, 0.6841, 0.5672], ["O", 0.4445, 0.2479, 0.6882], ["Nd", 0.4022, 0.0387, 0.6417], ["O", 0.2157, 0.3262, 0.1484], ["O", 0.7029, 0.4475, 0.4852], ["O", 0.5697, 0.4324, 0.822], ["O", 0.9957, 0.9296, 0.4327], ["Al", 0.0001, 0.232, 0.8778], ["Al", 0.4935, 0.7714, 0.4131], ["Nd", 0.4111, 0.2812, 0.1978], ["O", 0.4024, 0.5157, 0.0111], ["O", 0.2261, 0.5014, 0.4343], ["Nd", 0.1093, 0.0748, 0.5263], ["O", 0.599, 0.0117, 0.6855], ["O", 0.3292, 0.7267, 0.8375], ["Al", 0.7592, 0.1593, 0.4134], ["O", 0.445, 0.6343, 0.4454], ["O", 0.16, 0.2167, 0.8887], ["O", 0.2611, 0.3989, 0.6899], ["O", 0.5564, 0.6285, 0.145], ["O", 0.6552, 0.1157, 0.9184], ["Nd", 0.886, 0.7351, 0.8477], ["Nd", 0.6909, 0.8846, 0.5695], ["Nd", 0.8961, 0.471, 0.0784], ["O", 0.3834, 0.0745, 0.2207], ["O", 0.5868, 0.3658, 0.2426], ["O", 0.799, 0.2339, 0.2904], ["O", 0.7699, 0.0091, 0.3979], ["Al", 0.4132, 0.8357, 0.8973], ["Nd", 0.6158, 0.5353, 0.3356], ["Nd", 0.1581, 0.5044, 0.239], ["Nd", 0.3804, 0.3628, 0.8574], ["O", 0.6141, 0.1666, 0.4487], ["O", 0.9085, 0.3623, 0.8678], ["O", 0.5553, 0.7946, 0.8926], ["O", 0.389, 0.4872, 0.2702], ["O", 0.7594, 0.3189, 0.0742], ["O", 0.3008, 0.6711, 0.1583], ["O", 0.9592, 0.0864, 0.8932], ["O", 0.4454, 0.8291, 0.2834], ["O", 0.0233, 0.5957, 0.3744], ["Al", 0.1057, 0.5563, 0.4944], ["Al", 0.3407, 0.8165, 0.1786], ["Al", 0.9282, 0.9934, 0.7763], ["Nd", 0.7263, 0.7424, 0.1711], ["O", 0.3812, 0.8716, 0.0437], ["O", 0.4156, 0.2332, 0.0044], ["O", 0.1311, 0.8244, 0.9896], ["O", 0.1579, 0.1082, 0.3348], ["O", 0.0512, 0.6092, 0.1059], ["O", 0.5974, 0.1522, 0.1686], ["Al", 0.6877, 0.2694, 0.1944], ["Al", 0.4175, 0.5753, 0.1478], ["O", 0.7903, 0.9527, 0.8195], ["Al", 0.3345, 0.3086, 0.5964], ["Nd", 0.6051, 0.3109, 0.5815], ["Nd", 0.8018, 0.0097, 0.0371], ["Nd", 0.173, 0.0072, 0.9276], ["O", 0.866, 0.8246, 0.0362], ["O", 0.9984, 0.3897, 0.2473], ["O", 0.8211, 0.7602, 0.6445], ["O", 0.773, 0.597, 0.9615]]}, "structure_after_r2scan": {"lattice_angstrom": [[11.614, 0.026, 0.096], [0.026, 11.552, 0.109], [0.096, 0.109, 11.202]], "sites_fractional": [["Al", 0.8909, 0.2267, 0.6427], ["Al", 0.2309, 0.0358, 0.224], ["Al", 0.2352, 0.2554, 0.0408], ["Nd", 0.9279, 0.7669, 0.5308], ["Nd", 0.0809, 0.4395, 0.6705], ["O", 0.9373, 0.2646, 0.0196], ["O", 0.1794, 0.1056, 0.0904], ["Al", 0.3537, 0.51, 0.4272], ["O", 0.209, 0.8894, 0.1856], ["O", 0.9458, 0.0889, 0.6567], ["O", 0.6483, 0.9332, 0.1472], ["O", 0.8771, 0.8042, 0.3185], ["O", 0.0073, 0.2915, 0.5478], ["Al", 0.8882, 0.9552, 0.3397], ["O", 0.425, 0.3882, 0.4904], ["O", 0.2226, 0.4149, 0.0], ["O", 0.75, 0.2088, 0.73], ["O", 0.9862, 0.5557, 0.5189], ["Nd", 0.5562, 0.9877, 0.3262], ["O", 0.2092, 0.9937, 0.6884], ["Nd", 0.6114, 0.5868, 0.9256], ["O", 0.7943, 0.2448, 0.5174], ["Al", 0.6965, 0.0764, 0.7893], ["O", 0.9305, 0.0084, 0.196], ["Nd", 0.2099, 0.6157, 0.9422], ["O", 0.9952, 0.853, 0.7203], ["Nd", 0.7632, 0.3322, 0.891], ["Nd", 0.4938, 0.0628, 0.0371], ["O", 0.3977, 0.9803, 0.8495], ["O", 0.6202, 0.7662, 0.4032], ["O", 0.2979, 0.1865, 0.5169], ["O", 0.0876, 0.6138, 0.7775], ["O", 0.459, 0.8768, 0.5432], ["Nd", 0.0158, 0.1959, 0.2077], ["O", 0.7879, 0.5549, 0.2727], ["Nd", 0.0348, 0.7832, 0.159], ["Nd", 0.185, 0.7945, 0.6951], ["Nd", 0.8774, 0.4164, 0.4217], ["O", 0.1317, 0.7355, 0.5192], ["O", 0.4425, 0.2438, 0.6962], ["Nd", 0.4058, 0.047, 0.6486], ["O", 0.2304, 0.2889, 0.2004], ["O", 0.7029, 0.4675, 0.5164], ["O", 0.5937, 0.418, 0.8109], ["O", 0.9771, 0.9534, 0.4623], ["Al", 0.0161, 0.2147, 0.8939], ["Al", 0.4679, 0.769, 0.4344], ["Nd", 0.4122, 0.2564, 0.3077], ["O", 0.4302, 0.5267, 0.9863], ["O", 0.2072, 0.4961, 0.4465], ["Nd", 0.108, 0.0947, 0.5298], ["O", 0.6004, 0.0179, 0.6935], ["O", 0.3245, 0.7429, 0.8301], ["Al", 0.7304, 0.1634, 0.4071], ["O", 0.4314, 0.6279, 0.4706], ["O", 0.1656, 0.217, 0.8964], ["O", 0.2676, 0.3974, 0.694], ["O", 0.5697, 0.6241, 0.1456], ["O", 0.6663, 0.119, 0.9369], ["Nd", 0.9235, 0.7073, 0.8643], ["Nd", 0.6355, 0.8274, 0.6648], ["Nd", 0.8806, 0.478, 0.1117], ["O", 0.3796, 0.062, 0.2398], ["O", 0.579, 0.3655, 0.2915], ["O", 0.7919, 0.2433, 0.2819], ["O", 0.7547, 0.0168, 0.3829], ["Al", 0.4274, 0.8325, 0.891], ["Nd", 0.605, 0.5394, 0.3643], ["Nd", 0.1724, 0.4808, 0.2036], ["Nd", 0.3943, 0.3665, 0.8628], ["O", 0.5787, 0.1624, 0.4469], ["O", 0.9506, 0.303, 0.7771], ["O", 0.5608, 0.7691, 0.8456], ["O", 0.3821, 0.4921, 0.2692], ["O", 0.7066, 0.37, 0.0765], ["O", 0.3031, 0.6647, 0.1329], ["O", 0.9903, 0.0587, 0.8926], ["O", 0.4192, 0.8223, 0.2986], ["O", 0.0852, 0.6429, 0.2935], ["Al", 0.1099, 0.6113, 0.44], ["Al", 0.3377, 0.8096, 0.1711], ["Al", 0.9369, 0.9845, 0.7657], ["Nd", 0.718, 0.7529, 0.2091], ["O", 0.412, 0.8643, 0.0444], ["O", 0.3826, 0.2243, 0.0024], ["O", 0.1051, 0.8132, 0.947], ["O", 0.1376, 0.0908, 0.3306], ["O", 0.0381, 0.5983, 0.0585], ["O", 0.5775, 0.1628, 0.192], ["Al", 0.667, 0.2846, 0.1986], ["Al", 0.4278, 0.5724, 0.1361], ["O", 0.7943, 0.9598, 0.8161], ["Al", 0.3415, 0.3063, 0.5961], ["Nd", 0.6138, 0.3144, 0.6036], ["Nd", 0.8075, 0.9938, 0.0352], ["Nd", 0.1917, 0.9959, 0.918], ["O", 0.8496, 0.7944, 0.0472], ["O", 0.9986, 0.3908, 0.2523], ["O", 0.7992, 0.7286, 0.6857], ["O", 0.8077, 0.539, 0.9199]]}, "run_times": ["r²SCAN and HSE06 on the channel's crystal in our DFT code (8 atoms): 322 s on 16 vCPUs (Intel Xeon).", "melt, quench and vibrations of the glass with PET-MAD, 6 runs (100 atoms): 2,372 to 2,527 s each on 4 vCPUs (AMD EPYC).", "r²SCAN relaxation of the glass in our DFT code, 6 runs (100 atoms): 138 to 593 s each on 16 vCPUs (AMD EPYC, Intel Xeon).", "levels of the glass in our DFT code, once with HSE06 and twice with dielectric-dependent PBE0, 6 runs (100 atoms): 225 to 535 s each on 16 vCPUs (AMD EPYC, Intel Xeon).", "melt and quench of the insulator on the channel with PET-MAD, 10 runs (245 atoms): 503 to 3,992 s each on 16 vCPUs (AMD EPYC, Intel Xeon).", "r²SCAN relaxation of the stack in our DFT code, 10 runs (245 atoms): 330 to 932 s each on 16 vCPUs (Intel Xeon)."]}